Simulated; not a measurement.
{"material": "YPt₂ on ZnSe(110)", "family": "metallic compounds on III–V and II–VI semiconductors", "design": {"semiconductor": "ZnSe", "face": "(110)", "contact": "YPt2"}, "name": "YPt₂ on ZnSe(110)", "semiconductor": "ZnSe", "semiconductor_face": "(110)", "contact": "YPt2", "contact_structure": "relaxed from COD 2310882", "contact_space_group": "Fd-3m", "spin": "none, so any magnetic order is left out", "terminating_element": null, "segregated_element": null, "method": "Periodic cells of alternating semiconductor and contact, each with two interfaces and its own orientation of the contact, which takes the strain. The learned potential PET-MAD chose each cell's endings and arrangement. Our DFT code then relaxed all but the semiconductor's middle in r²SCAN (PAW, 480 eV). A barrier joins r²SCAN's Fermi level to the bulk's HSE06 band edges through the electrostatic potential in that middle, with spin–orbit coupling in the valence edge. It and the interface energy are means of the cell's two interfaces. The interface energy is against the bulk semiconductor and the strained contact, whose strain energy is the learned potential's, at the chemical potentials given, which are in the middle of any range that is left free, and against the pure element for any added atoms. That with no reservoir has each cell at the potentials that favour it least, of those that the two crystals allow. A relaxation has settled once its forces are under 0.12 eV/Å and the next step promises under 0.03 eV, or once they are under 0.35 eV/Å and two steps have gained under 0.03 eV.", "check_against_measurements": {"summary": "This method failed its comparison with measurements on such contacts. Against 47 published barriers of cleanly laid contacts on III–V crystals, nearly all pure metals and two on an antimony-covered face, it was 0.30 eV off (root mean square), and 0.19 eV too low on average. The difference between two contacts on one crystal was 0.22 eV off, which is worse than the 0.17 eV of predicting none, though the difference between two semiconductors under one metal did beat that. These compounds, the ordered alloys and interface energies are unchecked. So these values are this method's, and aren't known to be a real contact's.", "properties": {}}, "notes": ["every interface is clean and at 0 K; the search lets the outer 3 to 4 Å of each crystal mix, which for a reactive metal can take up most or all of the contact, as that may be only 11 Å thick", "the search is short and can miss the lowest arrangement, and the barriers have no image lowering or band bending", "the k-mesh is shifted to leave out the zone's centre, so states at a band's very edge aren't sampled; a negative barrier means that the Fermi level lies in the band, and its size is rough", "VASP supplied the band edges' small steps from the k-mesh to the true extrema, and the spin–orbit shift", "the comparison with measurements above has no II–VI crystal; in a separate one, electron barriers on ZnS, ZnTe and CdTe were nearly 0.4 eV too low"], "caution": "Some of these results are doubtful; see the notes after them.", "electron_barrier_eV": 0.8, "hole_barrier_eV": 1.5, "hse06_band_gap_eV": 2.29, "interface_energy_J_per_m2": -0.12, "interface_energy_with_no_reservoir_J_per_m2": 1.21, "values_are": "means over the cells", "cells_without_a_result": 0, "barrier_standard_error_eV": 0.12, "barrier_standard_error_is": "from the difference between a cell's two interfaces", "chemical_potentials_against_the_elements_eV": {"Zn": -0.85, "Se": -0.85, "Y": -1.78, "Pt": -0.89}, "cells": [{"contact_face": "(110)", "contact_strains_percent": [4.8, 4.8], "area_angstrom2": 45.4, "formula": "Pt20Se27Y13Zn22", "electron_barrier_eV": 0.78, "hole_barrier_eV": 1.51, "interface_energy_J_per_m2": -0.47, "rough_electron_barriers_at_the_semiconductors_upper_and_lower_faces_from_the_field_in_its_middle_eV": [0.84, 0.72], "k_mesh": [6, 4, 1], "largest_force_eV_per_angstrom": 0.061, "relaxation_settled": true, "thickest_mixed_layer_angstrom": 1.3, "contact_atoms": 33, "contact_atoms_over_3.6_angstrom_from_the_semiconductors": 21, "structure_from_the_learned_potential": {"lattice_angstrom": [[0.0, 5.667, 0.0], [-8.015, 0.0, 0.0], [2.984, 2.955, 40.049]], "species": ["Y", "Pt", "Y", "Pt", "Pt", "Pt", "Pt", "Pt", "Y", "Y", "Se", "Y", "Se", "Se", "Zn", "Se", "Zn", "Zn", "Zn", "Se", "Se", "Se", "Se", "Zn", "Zn", "Se", "Se", "Zn", "Zn", "Se", "Se", "Zn", "Zn", "Se", "Se", "Zn", "Zn", "Se", "Se", "Zn", "Zn", "Se", "Se", "Zn", "Zn", "Se", "Se", "Zn", "Zn", "Se", "Se", "Zn", "Zn", "Zn", "Zn", "Se", "Se", "Se", "Se", "Y", "Y", "Se", "Pt", "Pt", "Y", "Y", "Pt", "Pt", "Pt", "Pt", "Pt", "Y", "Y", "Pt", "Pt", "Pt", "Pt", "Y", "Y", "Pt", "Pt", "Pt"], "cartesian_positions_angstrom": [[-0.202, 4.444, -16.779], [-5.044, 0.57, -16.562], [-2.169, 1.615, -16.704], [-5.292, 3.389, -16.576], [-3.398, 4.689, -14.993], [-6.837, 1.839, -14.9], [-1.275, 3.112, -14.478], [-1.073, 0.274, -14.468], [-6.335, 4.68, -14.053], [-4.041, 1.854, -13.838], [-4.105, 4.548, -12.402], [-0.007, 1.824, -12.16], [-0.124, 4.597, -11.878], [-6.006, 1.471, -10.101], [-3.986, 5.67, -10.134], [-2.001, 1.471, -10.074], [-7.999, 5.687, -9.677], [-5.958, 2.804, -8.034], [-2.061, 2.815, -8.026], [-4.014, 4.291, -8.088], [0.002, 4.144, -7.899], [-6.011, 1.417, -6.011], [-2.004, 1.417, -6.011], [-4.007, 0.0, -6.011], [0.0, 0.0, -6.011], [-4.007, 4.25, -4.007], [0.0, 4.25, -4.007], [-2.004, 2.834, -4.007], [-6.011, 2.834, -4.007], [-2.004, 1.417, -2.004], [-6.011, 1.417, -2.004], [0.0, 0.0, -2.004], [-4.007, 0.0, -2.004], [0.0, 4.25, 0.0], [-4.007, 4.25, 0.0], [-6.011, 2.834, 0.0], [-2.004, 2.834, 0.0], [-6.011, 1.417, 2.004], [-2.004, 1.417, 2.004], [-4.007, 0.0, 2.004], [0.0, 0.0, 2.004], [-4.007, 4.25, 4.007], [0.0, 4.25, 4.007], [-2.004, 2.834, 4.007], [-6.011, 2.834, 4.007], [-2.004, 1.417, 6.011], [-6.011, 1.417, 6.011], [0.0, 0.0, 6.011], [-4.007, 0.0, 6.011], [0.003, 4.246, 8.035], [-4.009, 4.24, 7.998], [-1.99, 2.833, 7.989], [-6.019, 2.828, 8.022], [-7.933, 5.648, 10.028], [-4.069, 5.79, 9.877], [-1.967, 1.375, 9.965], [-6.048, 1.5, 10.104], [-4.322, 4.17, 11.741], [-7.72, 4.57, 12.274], [-1.935, 3.014, 12.274], [-6.059, 2.385, 12.95], [-2.418, 0.617, 13.592], [-4.103, 4.371, 14.258], [-0.38, 1.959, 14.565], [-0.775, 4.746, 15.311], [-3.217, 2.073, 15.811], [-6.208, 0.432, 15.864], [-6.118, 3.251, 15.793], [-4.059, 4.766, 16.888], [-0.064, 1.978, 17.189], [-2.021, 3.589, 18.306], [-5.29, 1.762, 18.39], [-7.196, 4.642, 18.33], [-2.299, 0.723, 18.322], [-0.31, 1.999, 19.796], [-4.214, 4.785, 19.564], [-6.341, 0.334, 20.843], [-1.347, 5.058, 20.885], [-3.041, 2.234, 20.87], [-6.079, 3.19, 20.86], [-4.228, 4.733, 22.282], [-0.073, 1.864, 22.415]]}, "structure_relaxed_in_r2scan": {"lattice_angstrom": [[0.0, 5.667, 0.0], [-8.015, 0.0, 0.0], [2.981, 2.942, 40.01]], "species": ["Y", "Pt", "Y", "Pt", "Pt", "Pt", "Pt", "Pt", "Y", "Y", "Se", "Y", "Se", "Se", "Zn", "Se", "Zn", "Zn", "Zn", "Se", "Se", "Se", "Se", "Zn", "Zn", "Se", "Se", "Zn", "Zn", "Se", "Se", "Zn", "Zn", "Se", "Se", "Zn", "Zn", "Se", "Se", "Zn", "Zn", "Se", "Se", "Zn", "Zn", "Se", "Se", "Zn", "Zn", "Se", "Se", "Zn", "Zn", "Zn", "Zn", "Se", "Se", "Se", "Se", "Y", "Y", "Se", "Pt", "Pt", "Y", "Y", "Pt", "Pt", "Pt", "Pt", "Pt", "Y", "Y", "Pt", "Pt", "Pt", "Pt", "Y", "Y", "Pt", "Pt", "Pt"], "cartesian_positions_angstrom": [[-0.198, 4.47, -16.789], [-5.033, 0.57, -16.571], [-2.142, 1.635, -16.653], [-5.301, 3.377, -16.61], [-3.394, 4.636, -15.033], [-6.825, 1.828, -14.902], [-1.238, 3.142, -14.46], [-1.099, 0.252, -14.457], [-6.329, 4.672, -14.106], [-4.036, 1.832, -13.854], [-4.125, 4.628, -12.428], [0.029, 1.819, -12.199], [-0.127, 4.596, -11.903], [-6.008, 1.458, -10.062], [-3.987, 5.668, -10.142], [-1.995, 1.464, -10.076], [-8.0, 5.667, -9.695], [-5.956, 2.816, -8.043], [-2.062, 2.811, -8.049], [-4.008, 4.29, -8.076], [-0.001, 4.15, -7.892], [-6.011, 1.417, -6.011], [-2.004, 1.417, -6.011], [-4.007, 0.0, -6.011], [0.0, 0.0, -6.011], [-4.007, 4.25, -4.007], [0.0, 4.25, -4.007], [-2.004, 2.834, -4.007], [-6.011, 2.834, -4.007], [-2.004, 1.417, -2.004], [-6.011, 1.417, -2.004], [0.0, 0.0, -2.004], [-4.007, 0.0, -2.004], [0.0, 4.25, 0.0], [-4.007, 4.25, 0.0], [-6.011, 2.834, 0.0], [-2.004, 2.834, 0.0], [-6.011, 1.417, 2.004], [-2.004, 1.417, 2.004], [-4.007, 0.0, 2.004], [0.0, 0.0, 2.004], [-4.007, 4.25, 4.007], [0.0, 4.25, 4.007], [-2.004, 2.834, 4.007], [-6.011, 2.834, 4.007], [-2.004, 1.417, 6.011], [-6.011, 1.417, 6.011], [0.0, 0.0, 6.011], [-4.007, 0.0, 6.011], [0.003, 4.251, 8.018], [-4.006, 4.253, 7.995], [-1.994, 2.838, 8.007], [-6.014, 2.837, 8.038], [-7.945, 5.658, 10.022], [-4.074, 5.798, 9.907], [-1.976, 1.401, 9.981], [-6.056, 1.506, 10.092], [-4.298, 4.148, 11.73], [-7.692, 4.628, 12.262], [-1.908, 3.05, 12.314], [-6.051, 2.434, 12.978], [-2.406, 0.624, 13.622], [-4.145, 4.368, 14.277], [-0.341, 2.01, 14.563], [-0.781, 4.752, 15.374], [-3.22, 2.07, 15.838], [-6.217, 0.384, 15.883], [-6.12, 3.234, 15.827], [-4.049, 4.731, 16.891], [-0.07, 1.937, 17.175], [-2.029, 3.542, 18.313], [-5.29, 1.753, 18.376], [-7.196, 4.617, 18.321], [-2.282, 0.662, 18.276], [-0.333, 1.948, 19.775], [-4.202, 4.783, 19.557], [-6.325, 0.338, 20.832], [-1.331, 5.027, 20.873], [-3.049, 2.2, 20.851], [-6.103, 3.2, 20.831], [-4.242, 4.701, 22.261], [-0.068, 1.867, 22.375]]}}, {"contact_face": "(100)", "contact_strains_percent": [4.8, -1.2], "area_angstrom2": 90.8, "formula": "Pt36Se52Y22Zn45", "electron_barrier_eV": 0.74, "hole_barrier_eV": 1.56, "interface_energy_J_per_m2": 0.01, "rough_electron_barriers_at_the_semiconductors_upper_and_lower_faces_from_the_field_in_its_middle_eV": [0.62, 0.85], "depth_of_the_deepest_atom_whose_bonding_differs_from_the_bulks_angstrom": 3.9, "k_mesh": [6, 2, 1], "largest_force_eV_per_angstrom": 0.115, "relaxation_settled": true, "thickest_mixed_layer_angstrom": 3.7, "contact_atoms": 58, "contact_atoms_over_3.6_angstrom_from_the_semiconductors": 31, "structure_from_the_learned_potential": {"lattice_angstrom": [[0.0, 5.667, 0.0], [-16.029, 0.0, 0.0], [2.001, -0.009, 37.786]], "species": ["Pt", "Pt", "Pt", "Pt", "Pt", "Pt", "Y", "Pt", "Pt", "Pt", "Pt", "Y", "Zn", "Y", "Pt", "Zn", "Pt", "Se", "Y", "Y", "Se", "Y", "Se", "Se", "Y", "Se", "Se", "Se", "Zn", "Zn", "Se", "Zn", "Se", "Zn", "Zn", "Zn", "Zn", "Se", "Se", "Se", "Se", "Se", "Se", "Se", "Zn", "Zn", "Zn", "Zn", "Se", "Se", "Se", "Se", "Zn", "Zn", "Zn", "Zn", "Se", "Se", "Se", "Se", "Zn", "Zn", "Zn", "Zn", "Se", "Se", "Se", "Se", "Zn", "Zn", "Zn", "Zn", "Se", "Se", "Se", "Se", "Zn", "Zn", "Zn", "Zn", "Se", "Se", "Se", "Se", "Zn", "Zn", "Zn", "Zn", "Se", "Se", "Se", "Se", "Zn", "Zn", "Zn", "Zn", "Se", "Se", "Se", "Se", "Zn", "Zn", "Zn", "Zn", "Zn", "Zn", "Zn", "Zn", "Se", "Se", "Se", "Se", "Se", "Se", "Se", "Se", "Y", "Y", "Y", "Pt", "Pt", "Pt", "Pt", "Pt", "Pt", "Y", "Y", "Y", "Pt", "Pt", "Pt", "Pt", "Pt", "Pt", "Y", "Y", "Y", "Pt", "Pt", "Pt", "Pt", "Pt", "Pt", "Y", "Y", "Y", "Pt", "Pt", "Pt", "Pt", "Pt", "Pt", "Y", "Y", "Y"], "cartesian_positions_angstrom": [[-2.975, 0.608, -16.603], [-2.908, 3.364, -16.617], [-13.525, 2.92, -16.639], [-8.395, 3.131, -16.511], [-13.159, 0.185, -16.565], [-8.416, 0.322, -16.497], [-17.906, 4.842, -14.178], [-4.481, 2.094, -14.834], [-9.87, 1.75, -14.491], [-15.137, 1.346, -14.853], [-1.783, 1.99, -14.441], [-10.473, 4.584, -14.549], [-12.366, 1.698, -14.719], [-6.161, 4.635, -14.721], [-7.022, 1.782, -14.651], [-15.182, -1.083, -15.617], [-13.802, 3.4, -13.614], [-8.111, 4.812, -12.454], [-8.131, 2.036, -12.214], [-3.861, 1.982, -12.274], [-12.083, 4.54, -12.207], [-15.943, 1.987, -12.204], [-4.138, 4.779, -12.329], [-15.966, 4.759, -12.102], [-11.987, 1.72, -11.83], [-2.018, 1.466, -10.056], [-5.997, 1.503, -10.158], [-9.859, 1.558, -10.024], [-8.051, 5.533, -9.992], [-4.014, 5.598, -9.945], [-14.131, 1.572, -9.988], [0.122, 5.591, -9.801], [-12.009, 4.423, -8.125], [-2.011, 2.82, -7.995], [-6.042, 2.789, -8.028], [-10.165, 2.929, -7.928], [-13.853, 2.919, -7.937], [-8.012, 4.216, -8.008], [-4.034, 4.212, -8.01], [-0.001, 4.173, -7.919], [-14.025, 1.417, -6.011], [-10.018, 1.417, -6.011], [-6.011, 1.417, -6.011], [-2.004, 1.417, -6.011], [-12.022, 0.0, -6.011], [-8.014, 0.0, -6.011], [-4.007, 0.0, -6.011], [0.0, 0.0, -6.011], [-12.022, 4.25, -4.007], [-8.014, 4.25, -4.007], [-4.007, 4.25, -4.007], [0.0, 4.25, -4.007], [-10.018, 2.834, -4.007], [-6.011, 2.834, -4.007], [-2.004, 2.834, -4.007], [-14.025, 2.834, -4.007], [-10.018, 1.417, -2.004], [-6.011, 1.417, -2.004], [-2.004, 1.417, -2.004], [-14.025, 1.417, -2.004], [-8.014, 0.0, -2.004], [-4.007, 0.0, -2.004], [0.0, 0.0, -2.004], [-12.022, 0.0, -2.004], [-8.014, 4.25, 0.0], [-4.007, 4.25, 0.0], [0.0, 4.25, 0.0], [-12.022, 4.25, 0.0], [-6.011, 2.834, 0.0], [-2.004, 2.834, 0.0], [-14.025, 2.834, 0.0], [-10.018, 2.834, 0.0], [-6.011, 1.417, 2.004], [-2.004, 1.417, 2.004], [-14.025, 1.417, 2.004], [-10.018, 1.417, 2.004], [-4.007, 0.0, 2.004], [0.0, 0.0, 2.004], [-12.022, 0.0, 2.004], [-8.014, 0.0, 2.004], [-4.007, 4.25, 4.007], [0.0, 4.25, 4.007], [-12.022, 4.25, 4.007], [-8.014, 4.25, 4.007], [-2.004, 2.834, 4.007], [-14.025, 2.834, 4.007], [-10.018, 2.834, 4.007], [-6.011, 2.834, 4.007], [-2.004, 1.417, 6.011], [-14.025, 1.417, 6.011], [-10.018, 1.417, 6.011], [-6.011, 1.417, 6.011], [0.0, 0.0, 6.011], [-12.022, 0.0, 6.011], [-8.014, 0.0, 6.011], [-4.007, 0.0, 6.011], [-7.98, 4.222, 7.988], [-0.032, 4.241, 8.034], [-4.024, 4.227, 7.999], [-12.012, 4.214, 7.988], [-14.042, 2.855, 7.98], [-2.028, 2.81, 8.033], [-9.988, 2.83, 8.003], [-6.003, 2.768, 8.058], [-7.874, 5.72, 9.862], [-4.086, 5.763, 9.835], [-0.084, 5.725, 9.947], [-11.956, 5.687, 9.895], [-14.033, 1.401, 9.974], [-2.06, 1.492, 10.126], [-9.967, 1.408, 10.015], [-5.992, 1.569, 10.185], [-15.796, 4.572, 12.193], [-8.184, 4.506, 12.062], [-4.196, 4.657, 12.138], [-12.354, 4.36, 11.959], [-9.015, 1.804, 12.674], [-14.115, 2.105, 12.702], [-3.458, 1.83, 12.686], [-0.863, 0.374, 13.899], [-5.806, 0.251, 13.786], [-6.616, 3.322, 13.779], [-11.346, 3.135, 13.821], [-0.929, 3.224, 13.936], [-11.835, 0.286, 13.809], [-14.278, 4.855, 14.778], [-9.011, 4.589, 14.744], [-3.44, 4.664, 14.832], [-7.633, 1.444, 15.421], [-13.047, 1.982, 15.57], [-2.356, 1.762, 15.622], [-5.02, 2.09, 15.58], [-10.352, 1.552, 15.661], [-15.715, 1.791, 15.868], [-11.607, 4.51, 16.691], [-6.246, 4.63, 16.557], [-0.828, 4.72, 16.762], [-8.815, 3.064, 17.33], [-3.575, 3.262, 17.574], [-14.284, 3.294, 17.575], [-8.916, 0.273, 17.545], [-3.771, 0.448, 17.532], [-14.11, 0.455, 17.57], [-11.56, 1.656, 18.482], [-6.293, 1.789, 18.343], [-0.964, 1.897, 18.49], [-7.494, 4.486, 19.271], [-2.195, 4.799, 19.302], [-12.848, 4.62, 19.439], [-10.183, 4.305, 19.27], [-4.847, 4.604, 19.581], [-15.547, 4.814, 19.426], [-8.851, 1.679, 20.438], [-3.713, 1.793, 20.457], [-14.332, 1.862, 20.575]]}, "structure_relaxed_in_r2scan": {"lattice_angstrom": [[0.0, 5.667, 0.0], [-16.029, 0.0, 0.0], [2.048, -0.009, 37.757]], "species": ["Pt", "Pt", "Pt", "Pt", "Pt", "Pt", "Y", "Pt", "Pt", "Pt", "Pt", "Y", "Zn", "Y", "Pt", "Zn", "Pt", "Se", "Y", "Y", "Se", "Y", "Se", "Se", "Y", "Se", "Se", "Se", "Zn", "Zn", "Se", "Zn", "Se", "Zn", "Zn", "Zn", "Zn", "Se", "Se", "Se", "Se", "Se", "Se", "Se", "Zn", "Zn", "Zn", "Zn", "Se", "Se", "Se", "Se", "Zn", "Zn", "Zn", "Zn", "Se", "Se", "Se", "Se", "Zn", "Zn", "Zn", "Zn", "Se", "Se", "Se", "Se", "Zn", "Zn", "Zn", "Zn", "Se", "Se", "Se", "Se", "Zn", "Zn", "Zn", "Zn", "Se", "Se", "Se", "Se", "Zn", "Zn", "Zn", "Zn", "Se", "Se", "Se", "Se", "Zn", "Zn", "Zn", "Zn", "Se", "Se", "Se", "Se", "Zn", "Zn", "Zn", "Zn", "Zn", "Zn", "Zn", "Zn", "Se", "Se", "Se", "Se", "Se", "Se", "Se", "Se", "Y", "Y", "Y", "Pt", "Pt", "Pt", "Pt", "Pt", "Pt", "Y", "Y", "Y", "Pt", "Pt", "Pt", "Pt", "Pt", "Pt", "Y", "Y", "Y", "Pt", "Pt", "Pt", "Pt", "Pt", "Pt", "Y", "Y", "Y", "Pt", "Pt", "Pt", "Pt", "Pt", "Pt", "Y", "Y", "Y"], "cartesian_positions_angstrom": [[-2.984, 0.641, -16.606], [-3.013, 3.422, -16.528], [-13.503, 2.974, -16.595], [-8.443, 3.155, -16.478], [-13.184, 0.206, -16.593], [-8.481, 0.325, -16.49], [-17.833, 4.875, -14.238], [-4.552, 1.986, -14.829], [-9.883, 1.748, -14.508], [-15.176, 1.376, -14.867], [-1.857, 2.003, -14.425], [-10.489, 4.574, -14.575], [-12.372, 1.675, -14.749], [-6.162, 4.626, -14.76], [-7.075, 1.752, -14.701], [-15.128, -1.049, -15.568], [-13.784, 3.395, -13.606], [-8.079, 4.762, -12.395], [-8.121, 1.993, -12.264], [-3.826, 2.008, -12.297], [-12.07, 4.52, -12.153], [-15.954, 2.002, -12.225], [-4.052, 4.794, -12.323], [-15.933, 4.767, -12.08], [-11.95, 1.713, -11.882], [-1.999, 1.456, -10.028], [-5.987, 1.476, -10.144], [-9.854, 1.547, -10.026], [-8.05, 5.538, -9.976], [-3.993, 5.598, -9.948], [-14.105, 1.565, -9.996], [0.146, 5.6, -9.792], [-12.002, 4.409, -8.098], [-2.0, 2.826, -8.008], [-6.036, 2.783, -8.051], [-10.151, 2.918, -7.961], [-13.852, 2.909, -7.97], [-8.004, 4.216, -7.996], [-4.026, 4.214, -8.006], [0.012, 4.181, -7.912], [-14.025, 1.417, -6.011], [-10.018, 1.417, -6.011], [-6.011, 1.417, -6.011], [-2.004, 1.417, -6.011], [-12.022, 0.0, -6.011], [-8.014, 0.0, -6.011], [-4.007, 0.0, -6.011], [0.0, 0.0, -6.011], [-12.022, 4.25, -4.007], [-8.014, 4.25, -4.007], [-4.007, 4.25, -4.007], [0.0, 4.25, -4.007], [-10.018, 2.834, -4.007], [-6.011, 2.834, -4.007], [-2.004, 2.834, -4.007], [-14.025, 2.834, -4.007], [-10.018, 1.417, -2.004], [-6.011, 1.417, -2.004], [-2.004, 1.417, -2.004], [-14.025, 1.417, -2.004], [-8.014, 0.0, -2.004], [-4.007, 0.0, -2.004], [0.0, 0.0, -2.004], [-12.022, 0.0, -2.004], [-8.014, 4.25, 0.0], [-4.007, 4.25, 0.0], [0.0, 4.25, 0.0], [-12.022, 4.25, 0.0], [-6.011, 2.834, 0.0], [-2.004, 2.834, 0.0], [-14.025, 2.834, 0.0], [-10.018, 2.834, 0.0], [-6.011, 1.417, 2.004], [-2.004, 1.417, 2.004], [-14.025, 1.417, 2.004], [-10.018, 1.417, 2.004], [-4.007, 0.0, 2.004], [0.0, 0.0, 2.004], [-12.022, 0.0, 2.004], [-8.014, 0.0, 2.004], [-4.007, 4.25, 4.007], [0.0, 4.25, 4.007], [-12.022, 4.25, 4.007], [-8.014, 4.25, 4.007], [-2.004, 2.834, 4.007], [-14.025, 2.834, 4.007], [-10.018, 2.834, 4.007], [-6.011, 2.834, 4.007], [-2.004, 1.417, 6.011], [-14.025, 1.417, 6.011], [-10.018, 1.417, 6.011], [-6.011, 1.417, 6.011], [0.0, 0.0, 6.011], [-12.022, 0.0, 6.011], [-8.014, 0.0, 6.011], [-4.007, 0.0, 6.011], [-7.981, 4.222, 7.979], [-0.032, 4.245, 8.027], [-4.021, 4.231, 7.992], [-12.008, 4.221, 7.976], [-14.04, 2.865, 8.001], [-2.029, 2.81, 8.051], [-9.989, 2.832, 8.023], [-6.001, 2.767, 8.073], [-7.876, 5.719, 9.865], [-4.093, 5.757, 9.854], [-0.061, 5.73, 9.961], [-11.965, 5.695, 9.909], [-14.027, 1.42, 9.97], [-2.055, 1.476, 10.111], [-9.965, 1.406, 10.011], [-6.002, 1.566, 10.172], [-15.754, 4.661, 12.249], [-8.185, 4.525, 12.072], [-4.218, 4.638, 12.128], [-12.36, 4.354, 11.931], [-9.056, 1.792, 12.716], [-14.129, 2.07, 12.739], [-3.378, 1.82, 12.744], [-0.934, 0.4, 13.911], [-5.798, 0.249, 13.733], [-6.636, 3.285, 13.734], [-11.38, 3.137, 13.812], [-0.914, 3.232, 13.917], [-11.858, 0.278, 13.794], [-14.272, 4.872, 14.817], [-9.007, 4.538, 14.77], [-3.436, 4.685, 14.84], [-7.569, 1.402, 15.427], [-12.998, 1.976, 15.61], [-2.341, 1.815, 15.666], [-5.001, 2.123, 15.526], [-10.319, 1.52, 15.623], [-15.69, 1.787, 15.827], [-11.598, 4.49, 16.705], [-6.236, 4.614, 16.56], [-0.846, 4.717, 16.777], [-8.798, 3.013, 17.329], [-3.588, 3.282, 17.578], [-14.275, 3.282, 17.575], [-8.912, 0.212, 17.486], [-3.797, 0.456, 17.507], [-14.143, 0.456, 17.589], [-11.579, 1.65, 18.512], [-6.292, 1.776, 18.333], [-0.963, 1.916, 18.502], [-7.494, 4.472, 19.266], [-2.213, 4.829, 19.318], [-12.856, 4.652, 19.445], [-10.188, 4.306, 19.23], [-4.853, 4.62, 19.589], [-15.57, 4.754, 19.434], [-8.845, 1.683, 20.365], [-3.716, 1.81, 20.407], [-14.372, 1.924, 20.584]]}}, {"contact_face": "(100)", "contact_strains_percent": [4.8, -1.2], "area_angstrom2": 90.8, "formula": "Pt42Se55Y25Zn48", "electron_barrier_eV": 0.87, "hole_barrier_eV": 1.42, "interface_energy_J_per_m2": 0.1, "rough_electron_barriers_at_the_semiconductors_upper_and_lower_faces_from_the_field_in_its_middle_eV": [0.54, 1.2], "depth_of_the_deepest_atom_whose_bonding_differs_from_the_bulks_angstrom": 4.0, "k_mesh": [4, 2, 1], "largest_force_eV_per_angstrom": 0.076, "relaxation_settled": true, "thickest_mixed_layer_angstrom": 1.0, "contact_atoms": 67, "contact_atoms_over_3.6_angstrom_from_the_semiconductors": 42, "structure_from_the_learned_potential": {"lattice_angstrom": [[-8.015, 0.0, 0.0], [-4.007, -11.334, 0.0], [-4.584, -2.298, 41.303]], "species": ["Pt", "Pt", "Pt", "Pt", "Pt", "Pt", "Y", "Y", "Pt", "Pt", "Pt", "Pt", "Pt", "Y", "Pt", "Y", "Y", "Se", "Se", "Se", "Zn", "Se", "Y", "Se", "Se", "Se", "Zn", "Se", "Zn", "Zn", "Zn", "Zn", "Se", "Zn", "Se", "Zn", "Se", "Se", "Se", "Se", "Se", "Se", "Zn", "Zn", "Zn", "Zn", "Se", "Se", "Se", "Se", "Zn", "Zn", "Zn", "Zn", "Se", "Se", "Se", "Se", "Zn", "Zn", "Zn", "Zn", "Se", "Se", "Se", "Se", "Zn", "Zn", "Zn", "Zn", "Se", "Se", "Se", "Se", "Zn", "Zn", "Zn", "Zn", "Se", "Se", "Se", "Se", "Zn", "Zn", "Zn", "Zn", "Se", "Se", "Se", "Se", "Zn", "Zn", "Zn", "Zn", "Se", "Se", "Se", "Se", "Zn", "Zn", "Zn", "Zn", "Zn", "Zn", "Zn", "Se", "Zn", "Se", "Se", "Se", "Se", "Zn", "Se", "Zn", "Se", "Se", "Y", "Y", "Se", "Zn", "Zn", "Se", "Se", "Y", "Y", "Pt", "Pt", "Pt", "Pt", "Pt", "Pt", "Y", "Y", "Y", "Pt", "Pt", "Pt", "Pt", "Pt", "Pt", "Y", "Y", "Y", "Pt", "Pt", "Pt", "Pt", "Pt", "Pt", "Y", "Y", "Y", "Pt", "Pt", "Pt", "Pt", "Pt", "Pt", "Y", "Y", "Y", "Pt", "Pt", "Pt", "Pt", "Pt", "Pt", "Y", "Y", "Y"], "cartesian_positions_angstrom": [[-10.42, -9.387, -16.059], [-4.343, -3.824, -16.014], [-8.426, -7.45, -16.012], [-0.389, 0.122, -15.764], [-2.37, -1.978, -15.776], [-6.166, -5.893, -15.892], [-3.238, -6.603, -15.158], [-7.831, -2.42, -14.314], [-8.298, -5.317, -14.31], [-6.27, 0.072, -14.139], [-4.197, -9.117, -14.014], [-6.782, -8.071, -13.965], [-4.756, -2.236, -13.991], [-6.443, -10.979, -13.748], [-2.636, -3.985, -13.885], [-5.685, -5.158, -13.013], [-9.422, -8.83, -12.639], [-3.747, -7.194, -12.391], [-4.742, -0.416, -12.202], [-0.846, -1.247, -11.957], [-9.287, -5.122, -12.036], [-7.6, -6.919, -11.734], [-3.238, -2.729, -11.418], [-5.666, -3.968, -10.375], [-6.114, -9.72, -10.099], [-10.189, -9.715, -9.952], [-0.188, 0.159, -9.972], [-1.803, -4.463, -9.757], [-8.12, -10.887, -9.635], [-3.979, -5.523, -9.635], [-5.995, -2.879, -8.062], [-6.203, -8.475, -7.997], [-7.948, -1.387, -8.068], [-9.951, -8.335, -7.908], [-3.983, -1.432, -8.091], [-1.902, -2.768, -7.919], [-8.024, -6.946, -8.05], [-4.096, -7.146, -7.934], [-10.018, -9.918, -6.011], [-6.011, -9.918, -6.011], [-6.011, -4.25, -6.011], [-2.004, -4.25, -6.011], [-8.014, -5.667, -6.011], [-4.007, -5.667, -6.011], [-4.007, 0.0, -6.011], [0.0, 0.0, -6.011], [-8.014, -7.084, -4.007], [-4.007, -7.084, -4.007], [-4.007, -1.417, -4.007], [-8.014, -1.417, -4.007], [-6.011, -2.834, -4.007], [-2.004, -2.834, -4.007], [-6.011, -8.501, -4.007], [-10.018, -8.501, -4.007], [-6.011, -4.25, -2.004], [-2.004, -4.25, -2.004], [-6.011, -9.918, -2.004], [-10.018, -9.918, -2.004], [-4.007, 0.0, -2.004], [0.0, 0.0, -2.004], [-4.007, -5.667, -2.004], [-8.014, -5.667, -2.004], [-4.007, -1.417, 0.0], [-8.014, -1.417, 0.0], [-4.007, -7.084, 0.0], [-8.014, -7.084, 0.0], [-6.011, -8.501, 0.0], [-10.018, -8.501, 0.0], [-2.004, -2.834, 0.0], [-6.011, -2.834, 0.0], [-6.011, -9.918, 2.004], [-10.018, -9.918, 2.004], [-2.004, -4.25, 2.004], [-6.011, -4.25, 2.004], [-4.007, -5.667, 2.004], [-8.014, -5.667, 2.004], [0.0, 0.0, 2.004], [-4.007, 0.0, 2.004], [-4.007, -7.084, 4.007], [-8.014, -7.084, 4.007], [-8.014, -1.417, 4.007], [-4.007, -1.417, 4.007], [-2.004, -2.834, 4.007], [-6.011, -2.834, 4.007], [-10.018, -8.501, 4.007], [-6.011, -8.501, 4.007], [-2.004, -4.25, 6.011], [-6.011, -4.25, 6.011], [-10.018, -9.918, 6.011], [-6.011, -9.918, 6.011], [0.0, 0.0, 6.011], [-4.007, 0.0, 6.011], [-8.014, -5.667, 6.011], [-4.007, -5.667, 6.011], [-8.015, -1.47, 7.981], [-4.001, -7.099, 8.019], [-4.041, -1.46, 8.007], [-7.988, -7.054, 8.029], [-2.013, -2.829, 7.972], [-9.978, -8.474, 7.974], [-6.025, -8.525, 8.038], [-6.023, -2.916, 8.095], [-4.037, -5.397, 9.677], [-0.097, 0.03, 9.872], [-3.992, 0.043, 9.892], [-10.088, -9.974, 9.898], [-7.938, -5.648, 10.023], [-1.963, -4.215, 10.019], [-6.039, -9.863, 10.086], [-5.972, -4.188, 10.282], [-7.743, -1.491, 11.821], [-1.922, -2.553, 11.831], [-8.341, -7.207, 11.908], [-10.324, -8.61, 11.852], [-3.665, -0.853, 12.153], [-4.483, -7.806, 12.543], [-6.909, -9.471, 13.022], [-5.52, -2.69, 13.286], [-2.711, -3.76, 13.818], [-7.896, -0.822, 14.062], [-4.311, -5.941, 14.09], [-9.568, -9.861, 14.006], [-6.652, -5.077, 14.136], [-9.195, -6.072, 14.331], [-3.928, -8.948, 15.274], [-6.754, -2.18, 15.868], [-6.617, -9.583, 15.927], [-8.978, -8.244, 15.991], [-5.02, -4.272, 16.045], [-0.737, -0.311, 16.232], [-3.249, -6.371, 16.268], [-2.045, -3.058, 16.692], [-5.344, 0.063, 16.514], [-6.323, -6.714, 16.687], [-8.947, -6.086, 17.705], [-2.877, -0.344, 17.892], [-4.771, -2.477, 17.949], [-7.144, -3.892, 17.919], [-4.993, -9.763, 18.135], [-10.726, -8.17, 18.109], [-7.834, -1.26, 18.804], [-7.922, -8.95, 18.778], [-3.921, -5.133, 18.844], [-2.871, -2.194, 19.87], [-11.053, -9.93, 20.004], [-6.884, -6.003, 19.596], [-9.116, -4.311, 19.712], [-5.022, -0.446, 19.65], [-4.772, -7.808, 19.89], [-5.916, -10.816, 20.75], [-9.904, -7.032, 20.702], [-5.949, -3.233, 20.738], [-2.927, -4.131, 21.751], [-6.76, -0.515, 21.795], [-6.974, -7.877, 21.495], [-0.779, -2.386, 21.602], [-8.821, -9.909, 21.542], [-5.076, -5.881, 21.713], [-3.953, -1.336, 22.656], [-3.856, -8.94, 22.612], [-7.986, -5.14, 22.588], [-6.951, -2.45, 23.616], [-6.818, -9.78, 23.354], [-2.938, -6.214, 23.46], [-4.763, -4.135, 23.761], [-0.932, -0.444, 23.462], [-8.893, -8.009, 23.408], [-10.257, -11.044, 24.734], [-5.762, -6.85, 24.445], [-1.787, -3.171, 24.689]]}, "structure_relaxed_in_r2scan": {"lattice_angstrom": [[-8.015, 0.0, 0.0], [-4.007, -11.334, 0.0], [-4.563, -2.268, 41.305]], "species": ["Pt", "Pt", "Pt", "Pt", "Pt", "Pt", "Y", "Y", "Pt", "Pt", "Pt", "Pt", "Pt", "Y", "Pt", "Y", "Y", "Se", "Se", "Se", "Zn", "Se", "Y", "Se", "Se", "Se", "Zn", "Se", "Zn", "Zn", "Zn", "Zn", "Se", "Zn", "Se", "Zn", "Se", "Se", "Se", "Se", "Se", "Se", "Zn", "Zn", "Zn", "Zn", "Se", "Se", "Se", "Se", "Zn", "Zn", "Zn", "Zn", "Se", "Se", "Se", "Se", "Zn", "Zn", "Zn", "Zn", "Se", "Se", "Se", "Se", "Zn", "Zn", "Zn", "Zn", "Se", "Se", "Se", "Se", "Zn", "Zn", "Zn", "Zn", "Se", "Se", "Se", "Se", "Zn", "Zn", "Zn", "Zn", "Se", "Se", "Se", "Se", "Zn", "Zn", "Zn", "Zn", "Se", "Se", "Se", "Se", "Zn", "Zn", "Zn", "Zn", "Zn", "Zn", "Zn", "Se", "Zn", "Se", "Se", "Se", "Se", "Zn", "Se", "Zn", "Se", "Se", "Y", "Y", "Se", "Zn", "Zn", "Se", "Se", "Y", "Y", "Pt", "Pt", "Pt", "Pt", "Pt", "Pt", "Y", "Y", "Y", "Pt", "Pt", "Pt", "Pt", "Pt", "Pt", "Y", "Y", "Y", "Pt", "Pt", "Pt", "Pt", "Pt", "Pt", "Y", "Y", "Y", "Pt", "Pt", "Pt", "Pt", "Pt", "Pt", "Y", "Y", "Y", "Pt", "Pt", "Pt", "Pt", "Pt", "Pt", "Y", "Y", "Y"], "cartesian_positions_angstrom": [[-10.434, -9.434, -16.095], [-4.349, -3.848, -16.038], [-8.466, -7.474, -15.99], [-0.409, 0.112, -15.777], [-2.392, -1.996, -15.771], [-6.154, -5.905, -15.862], [-3.23, -6.63, -15.176], [-7.826, -2.428, -14.348], [-8.275, -5.26, -14.353], [-6.27, 0.04, -14.177], [-4.161, -9.144, -14.011], [-6.821, -8.175, -13.993], [-4.721, -2.212, -14.031], [-6.468, -11.033, -13.776], [-2.656, -3.993, -13.897], [-5.685, -5.173, -13.041], [-9.398, -8.861, -12.637], [-3.757, -7.222, -12.386], [-4.732, -0.383, -12.172], [-0.818, -1.234, -11.961], [-9.341, -5.169, -12.1], [-7.617, -6.893, -11.758], [-3.223, -2.713, -11.462], [-5.648, -3.952, -10.382], [-6.116, -9.714, -10.067], [-10.199, -9.706, -9.933], [-0.191, 0.167, -9.965], [-1.797, -4.476, -9.783], [-8.128, -10.892, -9.64], [-3.976, -5.503, -9.638], [-5.989, -2.879, -8.083], [-6.204, -8.462, -7.999], [-7.949, -1.398, -8.055], [-9.959, -8.319, -7.917], [-3.977, -1.429, -8.068], [-1.906, -2.789, -7.957], [-8.026, -6.94, -8.035], [-4.103, -7.126, -7.932], [-10.018, -9.918, -6.011], [-6.011, -9.918, -6.011], [-6.011, -4.25, -6.011], [-2.004, -4.25, -6.011], [-8.014, -5.667, -6.011], [-4.007, -5.667, -6.011], [-4.007, 0.0, -6.011], [0.0, 0.0, -6.011], [-8.014, -7.084, -4.007], [-4.007, -7.084, -4.007], [-4.007, -1.417, -4.007], [-8.014, -1.417, -4.007], [-6.011, -2.834, -4.007], [-2.004, -2.834, -4.007], [-6.011, -8.501, -4.007], [-10.018, -8.501, -4.007], [-6.011, -4.25, -2.004], [-2.004, -4.25, -2.004], [-6.011, -9.918, -2.004], [-10.018, -9.918, -2.004], [-4.007, 0.0, -2.004], [0.0, 0.0, -2.004], [-4.007, -5.667, -2.004], [-8.014, -5.667, -2.004], [-4.007, -1.417, 0.0], [-8.014, -1.417, 0.0], [-4.007, -7.084, 0.0], [-8.014, -7.084, 0.0], [-6.011, -8.501, 0.0], [-10.018, -8.501, 0.0], [-2.004, -2.834, 0.0], [-6.011, -2.834, 0.0], [-6.011, -9.918, 2.004], [-10.018, -9.918, 2.004], [-2.004, -4.25, 2.004], [-6.011, -4.25, 2.004], [-4.007, -5.667, 2.004], [-8.014, -5.667, 2.004], [0.0, 0.0, 2.004], [-4.007, 0.0, 2.004], [-4.007, -7.084, 4.007], [-8.014, -7.084, 4.007], [-8.014, -1.417, 4.007], [-4.007, -1.417, 4.007], [-2.004, -2.834, 4.007], [-6.011, -2.834, 4.007], [-10.018, -8.501, 4.007], [-6.011, -8.501, 4.007], [-2.004, -4.25, 6.011], [-6.011, -4.25, 6.011], [-10.018, -9.918, 6.011], [-6.011, -9.918, 6.011], [0.0, 0.0, 6.011], [-4.007, 0.0, 6.011], [-8.014, -5.667, 6.011], [-4.007, -5.667, 6.011], [-8.014, -1.467, 7.975], [-3.997, -7.098, 8.009], [-4.038, -1.459, 8.002], [-7.986, -7.056, 8.018], [-2.01, -2.829, 7.99], [-9.975, -8.47, 7.987], [-6.02, -8.524, 8.051], [-6.028, -2.922, 8.119], [-4.03, -5.395, 9.683], [-0.09, 0.02, 9.904], [-3.978, 0.046, 9.904], [-10.078, -9.98, 9.888], [-7.928, -5.655, 10.034], [-1.955, -4.212, 10.028], [-6.023, -9.861, 10.073], [-5.97, -4.196, 10.266], [-7.709, -1.496, 11.833], [-1.886, -2.538, 11.866], [-8.332, -7.239, 11.896], [-10.315, -8.638, 11.868], [-3.643, -0.846, 12.145], [-4.458, -7.787, 12.526], [-6.912, -9.476, 13.081], [-5.484, -2.657, 13.369], [-2.714, -3.763, 13.812], [-7.826, -0.745, 14.076], [-4.371, -5.952, 14.119], [-9.599, -9.912, 14.002], [-6.675, -5.064, 14.099], [-9.205, -6.078, 14.3], [-3.94, -8.954, 15.318], [-6.738, -2.136, 15.918], [-6.622, -9.593, 15.946], [-8.925, -8.202, 15.953], [-5.03, -4.243, 16.063], [-0.837, -0.37, 16.199], [-3.243, -6.363, 16.258], [-2.043, -3.073, 16.704], [-5.349, 0.088, 16.55], [-6.346, -6.692, 16.692], [-8.96, -6.084, 17.738], [-2.897, -0.36, 17.903], [-4.765, -2.482, 17.965], [-7.166, -3.878, 17.916], [-4.965, -9.807, 18.117], [-10.723, -8.218, 18.037], [-7.852, -1.245, 18.802], [-7.937, -8.945, 18.776], [-3.922, -5.13, 18.816], [-2.882, -2.167, 19.918], [-11.068, -9.881, 20.022], [-6.891, -6.003, 19.576], [-9.137, -4.326, 19.73], [-5.042, -0.426, 19.625], [-4.773, -7.77, 19.835], [-5.925, -10.824, 20.751], [-9.947, -7.035, 20.709], [-5.97, -3.234, 20.698], [-2.93, -4.132, 21.775], [-6.766, -0.511, 21.782], [-6.958, -7.88, 21.464], [-0.766, -2.382, 21.591], [-8.824, -9.902, 21.528], [-5.086, -5.87, 21.695], [-4.002, -1.314, 22.645], [-3.871, -8.94, 22.633], [-7.981, -5.144, 22.563], [-6.941, -2.458, 23.598], [-6.819, -9.784, 23.338], [-2.944, -6.246, 23.467], [-4.753, -4.13, 23.766], [-0.919, -0.412, 23.449], [-8.873, -8.018, 23.395], [-10.274, -11.039, 24.772], [-5.784, -6.82, 24.445], [-1.816, -3.174, 24.641]]}}], "notes_on_the_results": {"notes": ["in cells 1, 2 and 3 the two interfaces together are rich in the semiconductor's anions, as the search could choose among a face's endings and add atoms; a real contact with fewer to draw on could have another barrier", "in 1 of its 3 cells the two crystals have mixed, so the interface isn't abrupt: the barrier there is that of the mixed layer found, and not of the contact's own crystal and face, and the interface energy includes the heat of that reaction, as far as this thin cell and short search let it go", "the search could add or remove atoms at the chemical potentials given, as if from a reservoir, and the interface energy includes what that gained; had the two crystals been their only source, with pure elements left over, the same cells would give 1.21 J/m², or less if those elements reacted in turn", "the calculated gap is 0.2 to 0.4 eV narrower than the measured one"]}, "run_times": ["structure search with the learned potential PET-MAD, 3 runs (82 to 170 atoms): 319 to 965 s each on 16 vCPUs (AMD EPYC).", "r²SCAN relaxation in our DFT code, 3 runs (82 to 170 atoms): 65 to 320 s each on 16 vCPUs (Intel Xeon).", "r²SCAN single point in our DFT code (82 atoms): 343 s on 16 vCPUs (AMD EPYC).", "r²SCAN single point in our DFT code, 2 runs (155 to 170 atoms): 185 to 238 s each on 60 vCPUs (AMD EPYC)."]}